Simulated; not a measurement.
{"formula": "HfZrO4", "space_group": "P-4m2", "property": "surface energy and band edges", "of": {"face": "(1 0 1)", "terminations": ["O, with O at 0.31 Å and HfZr at 0.89 Å beneath it as cut", "O, with O at 0.32 Å and HfZr at 0.90 Å beneath it as cut"]}, "method": {"name": "r²SCAN on a slab, with HSE06 for the band edges that are marked so", "program": "dft", "known_error": "In our tests on ten faces, ionisation energies were on average 0.4 eV off in HSE06 and 0.8 in r²SCAN, and up to 1.1 and 1.7 too low (MgO), and seven faces' affinities 0.3 and 0.4 eV off on average, and up to 0.9 and 1.2; the surface energy is untested."}, "notes": ["The band edges are the crystal's own, and leave out the face's states in the gap, which either side may hold.", "The cut breaks 8.8 Hf–O (2.06 to 2.39 Å) and 8.8 Zr–O (2.07 to 2.40 Å) bonds per nm², for the two new faces together.", "The slab's two sides differ, so its energy and stress are their means, and any pair of numbers is in the order of the terminations.", "The slab is bare and stoichiometric. A learned potential (PET-OMat) chose its cut and starting positions, from which r²SCAN relaxed it, with its middle held. A reconstruction may have been missed.", "The values leave out spin–orbit coupling.", "The remaining notes are on the crystal's structure and ground state.", "The gap in r²SCAN is typically 20 to 30% too narrow, by our tests."], "values": {"mean_surface_energy_J_per_m2": 1.31, "ionisation_energy_eV": [7.53, 7.54], "electron_affinity_eV": [2.68, 2.69], "ionisation_energy_hse06_eV": [8.21, 8.22], "electron_affinity_hse06_eV": [2.25, 2.26], "filled_surface_states_above_valence_top_eV": 0.5, "mean_tensile_surface_stress_averaged_over_directions_N_per_m": 5.0, "outer_atoms_move_out_from_slab_middle_A": [{"O": -0.08}, {"O": -0.09}]}, "structure": {"cell": {"a": 3.589, "c": 5.215}, "sites": [["Hf", "1a", 0, 0, 0], ["Zr", "1c", 0.5, 0.5, 0.5], ["O", "2g", 0, 0.5, 0.1951], ["O", "2g", 0, 0.5, 0.6979]], "relaxed_in": "r²SCAN", "starting_structure": "an ordered model of a disordered alloy, made by putting other elements into a structure from the Materials Project or the Crystallography Open Database and relaxing it with the learned potential PET-OMat", "slab": {"atoms": 42, "thickness_A": 20.7, "surface_cell": {"a": 3.59, "b": 6.33, "gamma": 90.0}}}, "ground_state": {"method": "r²SCAN", "program": "dft", "energy_above_hull_meV_per_atom": 38, "magnetic_order": "none"}, "run_times": {"this_property": ["The learned potential PET-OMat, first guess at the structure, which DFT may not use (6 atoms): 11 s on 4 vCPUs (Intel Xeon).", "The learned potential PET-OMat, screening and relaxations of candidate slabs, 3 runs (at most 128 atoms): from 67 s (1 face) to 4.3 min (12 faces) on 16 vCPUs, summing to 6.6 min.", "r²SCAN single point, 4 runs (cell with vacuum): from 20 s (42 atoms, 24 k-points) to 23 s (48 atoms, 18 k-points) on 16 vCPUs (AMD EPYC), summing to 86 s.", "r²SCAN single point, 11 runs: from 6 s (6 atoms, 180 k-points) to 36 s (30 atoms, 24 k-points, cell with vacuum) on 4 vCPUs (AMD EPYC), summing to 3.5 min.", "r²SCAN relaxation in a fixed cell, 5 runs (cell with vacuum): from 7 s (24 atoms, 25 k-points, 5 steps) to 26 s (42 atoms, 15 k-points, 6 steps) on 16 vCPUs (AMD EPYC), summing to 94 s.", "r²SCAN relaxation in a fixed cell (18 atoms, 25 k-points, cell with vacuum, 4 steps): 17 s on 4 vCPUs (AMD EPYC).", "r²SCAN single point with band energies, 3 runs (cell with vacuum): from 14 s (24 atoms, 36 k-points, bands at 49 k-points) to 49 s (48 atoms, 18 k-points, bands at 28 k-points) on 16 vCPUs (AMD EPYC), summing to 1.7 min.", "r²SCAN single point with band energies, 2 runs (6 atoms, bands at 1 k-point): 5 s (72 k-points) and 6 s (108 k-points) on 4 vCPUs (AMD EPYC).", "HSE06 single point with band energies (6 atoms, 72 k-points, bands at 2 k-points): 8 s on 16 vCPUs (AMD EPYC).", "HSE06 single point, 3 runs (cell with vacuum): from 63 s (18 atoms, 16 k-points) to 4.6 min (30 atoms, 8 k-points) on 16 vCPUs (AMD EPYC), summing to 9.6 min.", "Together these used 5.9 vCPU-hours.", "These runs were for 3 cuts of its faces together."]}}